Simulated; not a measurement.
{"subject": "A step of wet etching: the Si–C bond of Si(OH)₃–CH₂SiH₃, attacked in water by water, helped by NH₃, with 3 further water molecules", "context": "The cluster is a free molecule that stands for one site of SiC or SiCO, with no lattice to hold it. The etchant is met in ammonia and the SC-1 clean. Clusters and etchants are crossed systematically, so this needn't be a workable etch, and one step's rate isn't a film's etch rate.", "cluster_smiles": "O[Si:1](O)(O)[CH2:2][SiH3]", "etchant_smiles": "[OH2:3].N", "numbered_atoms": "1 is the centre, 2 leaves it, and 3 or an atom like it attacks. Protons on N, O, S and halogens are free to move, so the names are of the starting forms.", "total_charge": 0, "method": {"search": "A learned potential (OrbMol-v2), with a correction for the solvent that we fitted to DFT, searched at random for the complexes, intermediates and saddles, with protons passing directly or by way of the other molecules. It kept only paths on which the named etchant breaks the named bond, though a water may bind the centre too, and which leave the cluster's other bonds whole. So an attack by another of the molecules, on another bond or on a capping group may be faster. Most of that search ran on a quicker network that we taught to copy the potential, which then refined the lowest. All structures are closed shells, so no path by way of radicals, or of the solid's own electrons and holes, was searched.", "structures_and_vibrations": "B3LYP-D4 in PySCF, in a C-PCM continuum of water with SMD's radii (but at least 2 Å for metals), then converged the lowest candidates, followed each saddle downhill to both its ends by relaxations in short steps, and gave the vibrations, by differences of its forces. Its basis is def2-SVP on H to F, and def2-TZVP on heavier atoms without the main groups' f functions, with diffuse functions on N, chalcogens and halogens. Every structure, vibration and energy here is from DFT or beyond. ", "energies": "Final energies are single points by PySCF, in the def2-TZVPD basis with density fitting, in SMD's continuum of water at 25 °C, with SMD18's radii for Br and I and at least 2 Å for each metal. Elements past Kr have def2's scalar-relativistic core potentials, and there is no other relativity, no spin–orbit coupling and no counterpoise correction. The second continuum is C-PCM, with 1.2 times the van der Waals radii (1.32 Å for H, and at least 2.4 Å for metals) and no surface tensions. The values in a vacuum are on the same structures. There most ions with two or more negative charges don't bind their last electrons, which only the basis holds in. CCSD(T) is a composite estimate of its basis limit in a vacuum, with ωB97M-V's solvation energy added: Hartree–Fock in quadruple zeta, MP2's correlation extrapolated from triple and quadruple zeta (both by PySCF), and Psi4's DLPNO-CCSD(T) less its local MP2 in triple zeta, with its normal cut-offs, but for a tight one on pairs and looser ones on triples. The bases are jun-cc-pV(n+d)Z for H, B to F and Al to Cl, cc-pwCVnZ for the d block, and aug-cc-pwCVnZ less its highest diffuse shell for the heavier p block, with core potentials from Cu on. The d block's outer cores and the heavier p block's d shells are correlated, and other cores are frozen. On 14 small reactions of ours, the local approximation was 0.014 eV (0.6% of their mean size) from canonical CCSD(T) on average, and at most 0.04 eV (3%), and bound every complex a little too weakly.", "charges_and_bond_orders": "Charges, Wiberg's bond orders (both in intrinsic atomic orbitals) and frontier levels are ωB97M-V's in SMD. Atoms are numbered by their lines in that point's own structure, and angles are in degrees.", "free_energies": "A free energy adds to each method's energy the zero-point and thermal terms of a rigid rotor and harmonic oscillator, with Grimme's free-rotor entropy for soft modes, at 1 mol/L. Each state is the lowest arrangement that was found for it, with no symmetry number or entropy of conformers, so values are for one bond. Changes of conformer and of hydrogen bonds, the moves of protons away from an intermediate's centre or within the reactants' and products' complexes, and a metal's uptake of water are all taken to be fast.", "barriers_and_rates": "The barrier is the largest rise in free energy along the path, from the separate reactants, their complex, or any intermediate that is reached before that rise's top. B3LYP-D4, with estimated thermal terms, judges which minima off the path are so reached. But where such a minimum seemed deep enough to raise the barrier, and its way in lay within about 30 kJ/mol of that top, ωB97M-V at 25 °C settles it for all methods. Every method's barrier is along the path that is lowest by ωB97M-V, which needn't be its own lowest. Rates are Eyring's, with no tunnelling or recrossing. The continuum is that of pure water at 25 °C at every temperature, which is a rough stand-in for a hot or concentrated bath, and its own entropy is counted in the energy. Bringing molecules together costs a gas's entropy here, so a barrier from the separate reactants probably grows too fast with temperature, by roughly 15 kJ/mol in 100 K, and these rates give no reliable activation energy."}, "known_errors": "These calculations missed their check against measurements, in every method. On 31 measured rates of molecules in water, ωB97M-V's barriers are 13 kJ/mol (17%) off on average, which is over a hundredfold in rate. It orders 49 of 53 clearly different pairs of molecules' rates rightly, but its differences are about as far off as the measured ones are large. Against 19 etch rates of Si, Ge and their compounds, each taken as one site's barrier, it's 27 kJ/mol (30%) off, and orders only 16 of 21 clear pairs rightly, so it doesn't predict selectivities. Its 22 activation energies are 30 kJ/mol (51%) too low on average. No molecule tested an oxidation, fluoride's attack on Si, or any bond of Si or Ge but Si–O, and nothing tested HfO₂, ZrO₂, a low-k film or any III–V compound but AlN. Water's own path also runs in such a bath, so a barrier above water's doesn't mean that this etchant slows the step. In our own tests, three new searches in place of the one, with an earlier and less thorough way of following them up, moved 102 barriers by 4 kJ/mol (6%) on average, 13 of them by over 10, and by at most 26. Converging and vibrating the structures again in a triple-zeta basis on every atom moved 21 smaller cases' barriers by 1.2 kJ/mol (1.4%) on average, and by at most 4. The forces leave out the grid's response. Adding it, on a finer grid, moved 34 structures' free energies by 0.3 kJ/mol on average (0.4% of a typical barrier), and by at most 3.", "separate_reactants": {"about": "The zero of every level is the cluster alone at 1 mol/L, and the etchant together with its waters at 1 mol/L, each in the continuum.", "cluster": {"centre": "Si2", "centre's_charge": 1.86, "centre's_neighbours": [{"atoms": "Si2–C5", "group": "CH₂(Si), which leaves", "length_ang": 1.842, "bond_order": 0.78, "charge": -1.14}, {"atoms": "Si2–O1", "group": "OH", "length_ang": 1.65, "bond_order": 0.75, "charge": -0.92, "hydrogen_bonds_accepted": 0, "angle_from_the_leaving_atom": 107}, {"atoms": "Si2–O3", "group": "OH", "length_ang": 1.645, "bond_order": 0.75, "charge": -0.92, "hydrogen_bonds_accepted": 0, "angle_from_the_leaving_atom": 108}, {"atoms": "Si2–O4", "group": "OH", "length_ang": 1.652, "bond_order": 0.75, "charge": -0.91, "hydrogen_bonds_accepted": 0, "angle_from_the_leaving_atom": 115}], "highest_filled_eV": -10.857, "lowest_empty_eV": 0.716}, "etchant_with_its_waters": {"molecules": "NH₃ + 4 H₂O", "highest_filled_eV": -10.638, "imaginary_modes_counted_as_real_per_cm": ["34i"]}}, "mechanism": "associative: the centre takes a new group, and the bond breaks afterwards", "lowest_path_found": [{"point": "the reactants' complex", "molecules": "Si₂CH₇O₃⁻ + NH₄⁺ + 4 H₂O", "free_energy_at_25_C_kJ_per_mol": {"ωB97M-V": 19.6, "PBE0-D3(BJ)": 8.5, "r²SCAN-D4": 4.0, "LC-ωPBE-D3(BJ)": 14.7, "ωB97M-V in C-PCM": 22.7}, "energy_without_thermal_terms_by_ωB97M-V_kJ_per_mol": -44.7, "centre": "Si2", "centre's_charge": 1.79, "centre's_neighbours": [{"atoms": "Si2–C5", "group": "CH₂(Si), which leaves", "length_ang": 1.866, "bond_order": 0.74, "charge": -1.14}, {"atoms": "Si2–O1", "group": "O", "length_ang": 1.614, "bond_order": 0.86, "charge": -1.02, "hydrogen_bonds_accepted": 3, "angle_from_the_leaving_atom": 112}, {"atoms": "Si2–O3", "group": "OH", "length_ang": 1.657, "bond_order": 0.74, "charge": -0.95, "hydrogen_bonds_accepted": 0, "angle_from_the_leaving_atom": 106}, {"atoms": "Si2–O4", "group": "OH", "length_ang": 1.663, "bond_order": 0.73, "charge": -0.95, "hydrogen_bonds_accepted": 0, "angle_from_the_leaving_atom": 110}]}, {"point": "saddle 1", "what": "Between the two ends of its descents, Si2–O7 forms and H20 moves from O7 to N8.", "unstable_mode_per_cm": "577i", "that_mode_mostly_changes": ["N8–H20", "O7–H20"], "free_energy_at_25_C_kJ_per_mol": {"ωB97M-V": 67.0, "PBE0-D3(BJ)": 63.5, "r²SCAN-D4": 56.4, "LC-ωPBE-D3(BJ)": 65.4, "ωB97M-V in C-PCM": 70.2}, "energy_without_thermal_terms_by_ωB97M-V_kJ_per_mol": -2.7, "centre": "Si2", "centre's_charge": 1.77, "centre's_neighbours": [{"atoms": "Si2–C5", "group": "CH₂(Si), which leaves", "length_ang": 1.872, "bond_order": 0.74, "charge": -1.11}, {"atoms": "Si2–O1", "group": "OH", "length_ang": 1.679, "bond_order": 0.72, "charge": -0.91, "hydrogen_bonds_accepted": 0, "angle_from_the_leaving_atom": 121}, {"atoms": "Si2–O3", "group": "OH", "length_ang": 1.691, "bond_order": 0.69, "charge": -0.88, "hydrogen_bonds_accepted": 1, "angle_from_the_leaving_atom": 121}, {"atoms": "Si2–O4", "group": "OH", "length_ang": 1.736, "bond_order": 0.59, "charge": -0.9, "hydrogen_bonds_accepted": 1, "angle_from_the_leaving_atom": 94}, {"atoms": "Si2–O7", "group": "OH₂", "length_ang": 2.024, "bond_order": 0.35, "charge": -0.79, "hydrogen_bonds_accepted": 0, "angle_from_the_leaving_atom": 86}], "other_changing_bonds": [{"atoms": "O7–H20", "length_ang": 1.156, "bond_order": 0.48}, {"atoms": "N8–H20", "length_ang": 1.365, "bond_order": 0.38}]}, {"point": "intermediate 1", "what": "an adduct", "molecules": "Si₂CH₉O₄⁻ + NH₄⁺ + 3 H₂O", "free_energy_at_25_C_kJ_per_mol": {"ωB97M-V": 61.6, "PBE0-D3(BJ)": 59.8, "r²SCAN-D4": 52.9, "LC-ωPBE-D3(BJ)": 62.1, "ωB97M-V in C-PCM": 63.2}, "energy_without_thermal_terms_by_ωB97M-V_kJ_per_mol": -23.9, "centre": "Si2", "centre's_charge": 1.76, "centre's_neighbours": [{"atoms": "Si2–C5", "group": "CH₂(Si), which leaves", "length_ang": 1.891, "bond_order": 0.73, "charge": -1.11}, {"atoms": "Si2–O1", "group": "OH", "length_ang": 1.708, "bond_order": 0.67, "charge": -0.88, "hydrogen_bonds_accepted": 1, "angle_from_the_leaving_atom": 119}, {"atoms": "Si2–O3", "group": "OH", "length_ang": 1.798, "bond_order": 0.53, "charge": -0.91, "hydrogen_bonds_accepted": 1, "angle_from_the_leaving_atom": 94}, {"atoms": "Si2–O4", "group": "OH", "length_ang": 1.715, "bond_order": 0.65, "charge": -0.89, "hydrogen_bonds_accepted": 1, "angle_from_the_leaving_atom": 119}, {"atoms": "Si2–O11", "group": "OH", "length_ang": 1.801, "bond_order": 0.53, "charge": -0.91, "hydrogen_bonds_accepted": 1, "angle_from_the_leaving_atom": 94}]}, {"point": "saddle 2", "what": "Between the two ends of its descents, Si2–C5 breaks and H14 moves from O4 to C5.", "unstable_mode_per_cm": "208i", "that_mode_mostly_changes": ["Si2–C5", "C5–H14"], "free_energy_at_25_C_kJ_per_mol": {"ωB97M-V": 134.7, "PBE0-D3(BJ)": 131.9, "r²SCAN-D4": 126.2, "LC-ωPBE-D3(BJ)": 147.2, "ωB97M-V in C-PCM": 135.5}, "energy_without_thermal_terms_by_ωB97M-V_kJ_per_mol": 65.6, "centre": "Si2", "centre's_charge": 1.89, "centre's_neighbours": [{"atoms": "Si2–C5", "group": "CH₂(Si), which leaves", "length_ang": 2.823, "bond_order": 0.17, "charge": -1.24}, {"atoms": "Si2–O1", "group": "OH", "length_ang": 1.651, "bond_order": 0.73, "charge": -0.95, "hydrogen_bonds_accepted": 0, "angle_from_the_leaving_atom": 178}, {"atoms": "Si2–O3", "group": "OH", "length_ang": 1.648, "bond_order": 0.74, "charge": -0.9, "hydrogen_bonds_accepted": 0, "angle_from_the_leaving_atom": 83}, {"atoms": "Si2–O4", "group": "OH", "length_ang": 1.665, "bond_order": 0.69, "charge": -0.89, "hydrogen_bonds_accepted": 1, "angle_from_the_leaving_atom": 76}, {"atoms": "Si2–O9", "group": "OH", "length_ang": 1.667, "bond_order": 0.69, "charge": -0.89, "hydrogen_bonds_accepted": 1, "angle_from_the_leaving_atom": 76}], "other_changing_bonds": [{"atoms": "C5–H14", "length_ang": 2.173, "bond_order": 0.04}]}, {"point": "the products' complex", "molecules": "SiH₄O₄ + SiCH₆ + NH₃ + 3 H₂O", "free_energy_at_25_C_kJ_per_mol": {"ωB97M-V": -67.7, "PBE0-D3(BJ)": -65.8, "r²SCAN-D4": -77.2, "LC-ωPBE-D3(BJ)": -63.1, "ωB97M-V in C-PCM": -70.9}, "energy_without_thermal_terms_by_ωB97M-V_kJ_per_mol": -126.4, "centre": "Si2", "centre's_charge": 1.93, "centre's_neighbours": [{"atoms": "Si2–C5", "group": "CH₃(Si), which leaves", "length_ang": 4.219, "bond_order": 0, "charge": -0.88}, {"atoms": "Si2–O1", "group": "OH", "length_ang": 1.637, "bond_order": 0.76, "charge": -0.94, "hydrogen_bonds_accepted": 0}, {"atoms": "Si2–O3", "group": "OH", "length_ang": 1.637, "bond_order": 0.75, "charge": -0.94, "hydrogen_bonds_accepted": 0}, {"atoms": "Si2–O4", "group": "OH", "length_ang": 1.641, "bond_order": 0.74, "charge": -0.91, "hydrogen_bonds_accepted": 0}, {"atoms": "Si2–O9", "group": "OH", "length_ang": 1.63, "bond_order": 0.75, "charge": -0.92, "hydrogen_bonds_accepted": 1}], "imaginary_modes_counted_as_real_per_cm": ["35i", "19i"]}], "barrier": {"at_25_C_kJ_per_mol": {"ωB97M-V": 134.7, "PBE0-D3(BJ)": 131.9, "r²SCAN-D4": 126.2, "LC-ωPBE-D3(BJ)": 147.2, "ωB97M-V in C-PCM": 135.5}, "range_over_the_methods_kJ_per_mol": 21.0, "that_range_as_percent_of_ωB97M-V's_barrier": 16, "by_ωB97M-V_it_runs": "from the separate reactants to saddle 2", "its_parts_by_ωB97M-V_kJ_per_mol": {"energy_in_a_vacuum": 124.0, "the_continuum": -58.4, "zero_point_energy": 11.8, "thermal_enthalpy": -3.1, "minus_T_times_entropy": 60.3}, "the_same_rise_by_the_structures'_B3LYP-D4_kJ_per_mol": 149.2}, "rates": [{"celsius": 25, "barrier_by_ωB97M-V_kJ_per_mol": 134.7, "log10_of_the_rate_per_second_with_1_mol_per_L_of_etchant": {"ωB97M-V": -10.8, "PBE0-D3(BJ)": -10.3, "r²SCAN-D4": -9.3, "LC-ωPBE-D3(BJ)": -13.0, "ωB97M-V in C-PCM": -10.9}, "log10_of_the_dilute_rate_constant_from_the_separate_reactants_by_ωB97M-V_L_per_mol_s": -10.8}, {"celsius": 80, "barrier_by_ωB97M-V_kJ_per_mol": 145.9, "log10_of_the_rate_per_second_with_1_mol_per_L_of_etchant": {"ωB97M-V": -8.7, "PBE0-D3(BJ)": -8.3, "r²SCAN-D4": -7.5, "LC-ωPBE-D3(BJ)": -10.6, "ωB97M-V in C-PCM": -8.8}}], "net_reaction": {"about": "That bond's reaction with the neutral reagent, between separate molecules in the continuum with no explicit water, each at 1 mol/L but for water, which is pure. Against eight measured equilibria, ωB97M-V's net reactions are 28 kJ/mol (109%) too favourable for the four in which HF replaces a borate's OH, and 6 (47%) off on average for the rest.", "smiles": "O + O[Si](O)(O)C[SiH3] >> C[SiH3] + O[Si](O)(O)O", "free_energy_at_25_C_kJ_per_mol": {"ωB97M-V": -95.7, "PBE0-D3(BJ)": -90.2, "r²SCAN-D4": -100.4, "LC-ωPBE-D3(BJ)": -89.5, "CCSD(T)": -96.1, "ωB97M-V in C-PCM": -101.7}, "energy_without_thermal_terms_by_ωB97M-V_kJ_per_mol": -82.9}, "other_saddles_or_held_points": {"about": "These are the structures' own B3LYP-D4 energies, with no thermal terms, above the reactants' complex. None is on the paths above.", "list": [{"between": ["the reactants' complex", "an adduct"], "is_a_saddle": true, "energy_kJ_per_mol": 54.0, "changing_bonds_ang": ["Si–N 2.54"]}]}, "starts_in_the_search": 8416, "series": ["Si–CH₂SiH₃, with OH or F on the centre, in which what changes is the number of F groups on the centre", "Si(OH)₃ bound to a bridging C, in which what changes is the group that leaves", "Si(OH)–CH₂SiH₃, with OH or CH₂SiH₃ on the centre, in which what changes is the number of CH₂SiH₃ groups on the centre", "Si(OH)₃ bound to SiH₃ through a bridge, in which what changes is the bridge", "Si(OH)₃–CH₂SiH₃ with each etchant"], "structures_ang": {"the separate cluster": ["O -1.089 -1.054 -1.231", "Si 0.405 -0.538 -0.759", "O 1.176 -1.625 0.206", "O 1.382 -0.367 -2.080", "C 0.154 1.007 0.211", "Si -0.851 0.900 1.792", "H -1.162 -1.797 -1.848", "H 1.518 -2.446 -0.178", "H 1.048 0.132 -2.840", "H -0.332 1.747 -0.449", "H 1.149 1.413 0.467", "H -0.219 -0.029 2.763", "H -0.950 2.239 2.430", "H -2.228 0.418 1.516"], "the reactants' complex": ["O 0.362 0.397 0.077", "Si -0.284 -1.081 0.120", "O -1.414 -1.241 1.322", "O 0.888 -2.212 0.457", "C -1.156 -1.519 -1.471", "Si -2.554 -0.406 -2.016", "O 1.501 1.101 2.370", "N -1.008 2.603 0.173", "O 3.224 -1.777 -0.963", "O 2.429 0.783 -1.498", "O -0.457 -0.256 3.722", "H 1.139 0.829 1.474", "H -1.142 -0.915 2.214", "H 1.734 -2.116 -0.042", "H -1.546 -2.550 -1.395", "H -0.400 -1.527 -2.277", "H -3.122 -0.840 -3.322", "H -2.093 0.999 -2.179", "H -3.664 -0.401 -1.026", "H 2.361 0.661 2.442", "H -0.444 1.657 0.115", "H -0.536 3.259 0.803", "H -1.953 2.427 0.530", "H -1.085 3.031 -0.755", "H 3.256 -2.300 -1.779", "H 3.016 -0.853 -1.257", "H -1.041 0.388 4.150", "H 1.606 0.671 -0.927", "H 2.100 0.910 -2.400", "H 0.284 0.280 3.339"], "saddle 1": ["O 0.443 -2.843 -0.846", "Si 0.394 -1.325 -0.130", "O 0.194 -1.266 1.548", "O 2.124 -1.220 -0.024", "C 0.232 0.226 -1.166", "Si 0.328 -0.081 -3.006", "O -1.620 -1.470 -0.263", "N -2.929 0.477 0.660", "O 3.314 1.050 0.821", "O 1.106 1.182 2.527", "O -0.936 2.647 1.418", "H -0.409 -3.220 -1.105", "H -0.718 -1.353 1.859", "H 2.553 -1.979 0.398", "H 1.052 0.916 -0.909", "H -0.713 0.756 -0.975", "H 0.224 1.194 -3.768", "H 1.615 -0.722 -3.386", "H -0.773 -0.966 -3.471", "H -2.233 -0.584 0.158", "H -2.015 -2.272 0.114", "H -3.485 0.206 1.475", "H -2.289 1.232 0.952", "H -3.575 0.866 -0.031", "H 2.910 0.217 0.456", "H 3.295 1.680 0.086", "H 1.921 1.281 1.982", "H 0.784 0.286 2.279", "H -0.168 2.151 1.800", "H -0.630 2.936 0.546"], "intermediate 1": ["O 0.290 1.353 1.099", "Si 0.559 -0.261 0.610", "O 1.899 0.311 -0.444", "O -0.159 -0.914 -0.804", "C 1.680 -1.371 1.654", "Si 1.836 -3.106 0.989", "O -0.467 2.984 -1.043", "N -2.318 0.838 -1.396", "O 1.418 1.730 -2.654", "O -3.235 0.635 1.273", "O -0.938 -0.706 1.506", "H -0.421 1.431 1.752", "H 2.608 0.747 0.048", "H 0.436 -0.879 -1.568", "H 2.701 -0.955 1.704", "H 1.298 -1.447 2.685", "H 2.728 -3.950 1.833", "H 0.512 -3.786 0.939", "H 2.397 -3.119 -0.389", "H -0.174 2.511 -0.229", "H -1.776 1.731 -1.407", "H -2.916 0.761 -2.222", "H -1.625 0.060 -1.354", "H -2.881 0.802 -0.519", "H 1.650 1.192 -1.843", "H 2.226 2.215 -2.878", "H -3.964 0.045 1.518", "H 0.195 2.693 -1.713", "H -2.400 0.102 1.418", "H -1.160 -1.646 1.437"], "saddle 2": ["O 2.305 -0.953 -0.595", "Si 0.861 -0.478 -1.240", "O 1.159 -0.846 -2.819", "O -0.245 -1.419 -0.426", "C -1.633 0.369 -2.255", "Si -2.318 -0.756 -3.500", "O -0.132 -1.476 2.354", "N 1.355 1.812 1.845", "O 0.809 1.142 -0.851", "O 2.472 -0.788 2.172", "O -1.126 1.074 3.093", "H 2.417 -0.910 0.381", "H 0.402 -0.700 -3.407", "H -1.116 -1.126 -0.766", "H -1.354 1.337 -2.715", "H -2.356 0.575 -1.442", "H -1.269 -1.102 -4.523", "H -3.500 -0.368 -4.357", "H -2.735 -2.065 -2.903", "H -0.541 -0.630 2.638", "H -0.242 -1.488 1.375", "H 1.787 2.718 2.052", "H 0.455 1.711 2.355", "H 3.100 -1.308 2.695", "H -0.037 1.503 -1.174", "H 1.173 1.715 0.822", "H 1.566 -1.145 2.374", "H 1.980 1.034 2.128", "H -1.291 1.225 4.038", "H -1.947 1.341 2.650"], "the products' complex": ["O -2.223 -0.541 -1.856", "Si -1.153 -0.970 -0.694", "O 0.214 -1.599 -1.340", "O -1.949 -2.140 0.136", "C 2.442 -0.897 1.514", "Si 1.143 -0.971 2.856", "O 1.515 0.424 -2.656", "N -2.385 1.188 2.099", "O -0.732 0.282 0.262", "O -0.954 0.833 -3.844", "O 1.234 2.008 -0.480", "H -1.844 -0.034 -2.620", "H 0.798 -0.971 -1.831", "H -1.558 -2.447 0.968", "H 2.009 -0.520 0.576", "H 3.266 -0.231 1.813", "H 0.577 0.370 3.153", "H 0.025 -1.880 2.492", "H 1.736 -1.492 4.120", "H 2.397 0.405 -3.058", "H 1.550 1.088 -1.919", "H -2.562 0.471 2.807", "H -3.297 1.475 1.735", "H -1.995 1.996 2.591", "H 2.859 -1.900 1.326", "H -1.396 0.644 0.971", "H -0.015 0.720 -3.566", "H -1.016 0.397 -4.708", "H 0.821 2.857 -0.693", "H 0.494 1.435 -0.152"]}, "run_times": ["search by a learned potential (OrbMol-v2) plus a model of solvation (30 atoms): 739 s on 32 vCPUs (Intel Xeon).", "convergence of saddles, with the descents to their ends, by B3LYP-D4 in C-PCM water, in PySCF, 4 runs (30 atoms): 67 to 992 s each on 8 vCPUs (AMD EPYC, Intel Xeon).", "relaxation of the lowest candidates by B3LYP-D4 in C-PCM water, in PySCF, 3 runs (30 atoms): 394 to 475 s each on 8 vCPUs (AMD EPYC).", "vibrations by B3LYP-D4 in C-PCM water, in PySCF, 5 runs (30 atoms): 478 to 664 s each on 32 vCPUs (AMD EPYC).", "search by a learned potential (OrbMol-v2) plus a model of solvation, 2 runs (14 to 16 atoms): 36 to 433 s each on 16 vCPUs (AMD EPYC).", "relaxation of the lowest candidates by B3LYP-D4 in C-PCM water, in PySCF, 5 runs (3 to 16 atoms): 17 to 429 s each on 4 vCPUs (AMD EPYC, Intel Xeon).", "vibrations by B3LYP-D4 in C-PCM water, in PySCF, 5 runs (3 to 16 atoms): 7 to 440 s each on 4 vCPUs (AMD EPYC, Intel Xeon).", "search by a learned potential (OrbMol-v2) plus a model of solvation, 3 runs (3 to 9 atoms): 10 to 208 s each on 4 vCPUs (AMD EPYC, Intel Xeon).", "def2-TZVPD single points in PySCF, in four functionals in SMD water, and in ωB97M-V also in C-PCM and a vacuum, 10 runs (3 to 30 atoms): 18 to 1,499 s each on 4 vCPUs (AMD EPYC, Intel Xeon)."]}